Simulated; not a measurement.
{"formula": "HfTaMn", "space_group": "Imma", "property": "relaxed structure and formation energy", "method": {"name": "r²SCAN", "program": "dft", "known_error": "On magnetic metals in our tests, it missed measured formation enthalpies by 0.08 eV per atom and volumes by 2% on average. Its competing phases and elements may have used any of our builds. Put on one zero, their energies agreed within 0.13 meV per atom in nine of ten, but about one magnetic run in fifty ended in another state."}, "notes": ["A learned potential took the relaxation's first steps, and DFT finished it. No distortion of lower symmetry was looked for, except any that an order of spins or orbitals brings, so the crystal may be unstable against one.", "The values with spin–orbit coupling rest on a further run, with no atom moved and the spins started along c. All the others leave it out.", "The hull is built from a list of measured and predicted phases of these elements, in the same method. Most of those were relaxed by a learned potential and then loosely by DFT, which in a few left the potential's cell as it was.", "In our tests the cohesive energies of 22 transition metals missed by 0.4 eV per atom on average, and a compound carries its elements' errors in proportion.", "The states at the Fermi level are averaged over about 0.1 eV.", "The formation energy is relative to hcp Hf, bcc Ta and antiferromagnetic δ-Mn (lower in r²SCAN than its usual form).", "Our list of phases has no other structure of this formula, so none was compared.", "r²SCAN can give a metal moments that are too large, or that the real one lacks, and can choose the wrong order."], "caution": "Some of these results are doubtful; see the notes after them.", "structure": {"cell": {"a": 5.321, "b": 5.465, "c": 7.144}, "sites": [["Hf", "4e", 0, 0.25, 0.6183], ["Ta", "4a", 0, 0, 0], ["Mn", "4c", 0.25, 0.25, 0.25]], "relaxed_in": "r²SCAN", "before_relaxation": {"source": "a calculated one from the Alexandria database", "space_group": "Imma", "cell": {"a": 5.195, "b": 5.532, "c": 7.135}, "sites": [["Hf", "4e", 0, 0.25, 0.6164], ["Ta", "4a", 0, 0, 0], ["Mn", "4c", 0.25, 0.25, 0.25]]}}, "values": {"formation_energy_eV_per_atom": -0.061, "energy_above_hull_meV_per_atom": 38, "cohesive_energy_eV_per_atom": 5.91, "band_gap_eV": 0.0, "states_at_fermi_level_per_eV_per_atom": 0.78, "unenhanced_sommerfeld_coefficient_mJ_per_K2_per_mol_of_atoms": 1.85, "density_g_per_cm3": 13.25, "volume_Å3_per_atom": 17.31, "magnetic_order": "ferromagnetic", "kind_of_order_is_decided_in_this_method": false, "net_moment_μB_per_formula_unit": 0.67, "formation_energy_with_spin_orbit_eV_per_atom": -0.068, "band_gap_with_spin_orbit_eV": 0.0, "states_at_fermi_level_with_spin_orbit_per_eV_per_atom": 0.77, "dimensions_of_bonding": 3, "is_polar": false, "nearest_neighbours_Å": {"Ta–Mn": 2.61, "Hf–Mn": 2.95}, "neighbours": {"Hf": "6 Mn (2 at 2.95 and 4 at 3.18 Å), 6 Ta (2 at 3.05 and 4 at 3.11 Å) and 4 Hf (2 at 3.21 and 2 at 3.26 Å)", "Ta": "4 Mn at 2.61 Å, 2 Ta at 2.73 Å and 6 Hf (2 at 3.05 and 4 at 3.11 Å) [icosahedron]", "Mn": "4 Ta at 2.61 Å, 2 Mn at 2.66 Å and 6 Hf (2 at 2.95 and 4 at 3.18 Å) [icosahedron]"}, "lowest_mixture_of_other_formulas": [{"formula": "HfMn2", "space_group": "P6_3/mmc", "share_of_atoms": 0.5, "formation_energy_eV_per_atom": -0.192, "structure_is_from": "the Materials Project"}, {"formula": "Ta", "space_group": "P-42_1m", "share_of_atoms": 0.333, "formation_energy_eV_per_atom": -0.01, "lies_below_the_elements_reference": true, "structure_is_from": "the Materials Project"}, {"formula": "Hf", "share_of_atoms": 0.167}], "energy_above_that_mixture_meV_per_atom": 38}, "notes_on_the_results": {"notes": ["The relaxed crystal is itself among the listed phases, one from Alexandria.", "The magnetic order is undecided, since the lowest states are too close to rank with confidence."]}, "run_times": {"relaxation_and_ground_state": ["The learned potential PET-OMat, first guess at the structure, which DFT may not use (6 atoms): 9 s on 4 vCPUs (Intel Xeon).", "r²SCAN single point, 5 runs (6 atoms, spin-polarised): from 17 s (7×7×7 k-mesh, light settings) to 80 s (432 k-points, light settings) on 4 vCPUs, summing to 3.0 min.", "r²SCAN relaxation, 5 runs (spin-polarised): from 35 s (6 atoms, 7×7×7 k-mesh, 7 steps) to 2.6 min (12 atoms, 192 k-points, 8 steps) on 4 vCPUs (AMD EPYC), summing to 6.2 min.", "r²SCAN relaxation (12 atoms, 200 k-points, spin-polarised, 4 steps): 33 s on 16 vCPUs (AMD EPYC).", "r²SCAN single point, 18 runs: from 10 s (6 atoms, 8×8×8 k-mesh, spin-polarised, light settings) to 2.9 min (24 atoms, 128 k-points, spin-polarised, light settings) on 4 vCPUs, summing to 17 min.", "r²SCAN single point, 2 runs (12 atoms, spin-polarised): 13 s (216 k-points, light settings) and 35 s (504 k-points) on 16 vCPUs (AMD EPYC).", "r²SCAN single point (12 atoms, 54 k-points, spin-polarised): 17 s on 4 vCPUs (AMD EPYC).", "r²SCAN relaxation (12 atoms, 200 k-points, spin-polarised, 8 steps): 36 s on 16 vCPUs (AMD EPYC).", "r²SCAN single point with band energies (6 atoms, 1,008 k-points, bands at 326 k-points, spin-polarised): 78 s on 4 vCPUs (Intel Xeon 6975P-C).", "r²SCAN single point with density of states (6 atoms, 6×6×6 k-mesh, 12×12×12 k-mesh for the density of states, spin-polarised): 41 s on 4 vCPUs (Intel Xeon 6975P-C).", "r²SCAN+SOC single point with density of states (6 atoms, 6×6×6 k-mesh, 12×12×12 k-mesh for the density of states): 3.9 min on 4 vCPUs (Intel Xeon 6975P-C).", "Together these used 2.7 vCPU-hours."]}}